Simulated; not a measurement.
{"material": "P6₃/mmc Zr(10-11) on I4₁md NbP(101)", "family": "joints between two conductors", "design": {"substrate": "NbP", "film": "Zr", "fit": 1}, "method": "One abrupt interface between two stoichiometric slabs in vacuum, at 0 K, with the film strained to the substrate. Indices are on the axes of each space group's standard setting. Each crystal was relaxed beforehand in r²SCAN+rVV10 in VASP. The learned potential PET-MAD ranked its faces and endings, and with D3 chose the arrangement, and but for magnetic metals and some other magnets set the film's thinning and inner displacements and each slab's far face, which DFT holds as they are. r²SCAN+rVV10 in our DFT code (PAW, 480 eV, dipole correction) relaxed up to 6 Å on each side of the interface, and the same atoms of each slab alone, for up to three pairs of endings. The values are those of the pair with the highest work of separation less the cost of its two cuts, which is the potential's less what the bare slabs gain in DFT.", "check_against_measurements": {"summary": "The works were compared with published values for 30 pairs. The 6 pairs of solid elements, whose values rest on estimated surface energies, were 0.27 J/m² off (root mean square), but the 24 of a metal on a carbide, nitride or boride, mostly measured as liquid drops and then raised by 28% (the median by which the solid metals' calculated surface energies exceed their liquids' measured surface tensions), were 1.3 J/m² too high on average, and their differences hardly beat predicting none (1.15 against 1.26 J/m²). The work functions of 41 faces, nearly all of elements, were 0.31 eV off, and 0.11 eV too low on average. Works between other compounds, and the distance, are unchecked. About a fifth of the library was added after this comparison: most of its magnets, ordered alloys and semimetals, every crystal of over 24 atoms, and those with Pr, Nd or a noble gas.", "properties": {"work of separation": {"bar": "missed, with an error in a change of 1.18 J/m², against a bar of 0.45 and 1.44 for predicting no change", "least_change_taken_as_resolved": "1.45 J/m²"}, "contact potential": {"bar": "missed, with an error in a change of 0.41 eV, against a bar of 0.30 and 0.82 for predicting no change", "least_change_taken_as_resolved": "0.45 eV"}}}, "warnings": ["Nothing tests how far the two crystals would react in time, or whether this interface could be grown. Other faces, endings or oxygen contents can give very different values."], "substrate": {"formula": "NbP", "space_group": "I4_1md", "lattice_lengths_A": [3.334, 3.334, 11.399], "face": "(101)", "cells_in_the_ending": 1, "outer_planes_before_relaxing": "P, P at 0.8 Å, Nb at 1.3 Å, Nb at 2.1 Å", "on_the_relaxed_bare_face": "each element's outermost atom lies at a depth of 0.0 Å for P and 1.2 Å for Nb", "bare_work_function_eV": 5.48}, "film": {"formula": "Zr", "space_group": "P6_3/mmc", "lattice_lengths_A": [3.236, 3.236, 5.14], "face": "(10-11)", "cells_in_the_ending": 1, "outer_planes_before_relaxing": "Zr, Zr at 0.4 Å, Zr at 2.5 Å, Zr at 2.9 Å", "note": "The lattice lengths are the unstrained crystal's, and the bare levels the strained film's.", "bare_work_function_eV": 3.72}, "fit": "1 cell of Zr(10-11) on 1 of NbP(101), with [1-210] along [010], in 19.8 Å² and 26 atoms; the film is strained by +3.0% and +1.4% in the plane and −2.1% along its normal", "values": {"work_of_separation_J_per_m2": 5.14, "shortest_distance_across_A": 2.63, "contact_potential_eV": -1.77}, "standard_errors": {}, "definitions": {"work_of_separation_J_per_m2": "The energy to part the interface into two relaxed slabs, with the film still strained.", "shortest_distance_across_A": "The shortest distance between an atom of the substrate and one of the film.", "contact_potential_eV": "The film's work function less the substrate's, on the bare faces that join."}, "search": ["the learned potential PET-MAD, with D3's dispersion, relaxed 32 placings of 2 pairs of endings, and has a work of separation of 5.32 J/m² for this one", "NbP ends, before relaxing and in one cell of its face, in P, P at 0.8 Å, Nb at 1.3 Å, Nb at 2.1 Å", "Zr ends, before relaxing and in one cell of its face, in Zr, Zr at 0.4 Å, Zr at 2.5 Å, Zr at 2.9 Å"], "other_endings": ["in the same DFT with NbP ending in P, Nb at 0.5 Å, Nb at 1.3 Å, P at 2.4 Å, which ranks 0.79 J/m² behind: contact potential −0.78 eV and work of separation 4.18 J/m², with a bare work function of 4.50 eV for NbP and Zr–P nearest across (its joined cell's furthest atom, of Zr, moved 0.16 Å)"], "bonding": "shortest distance across 2.63 Å (Zr–P, the film's atom first); contacts within 1.17 times their covalent radii and 0.7 Å of both atoms' shortest: Zr–P 25.3 per nm² at 2.63–2.65 Å", "structure": {"cell_A": [[3.334, 0.0, 0.0], [-1.667, 5.938, 0.0], [0.0, 0.0, 36.0]], "symbols": "Nb Nb P P Nb Nb P P Nb Nb P P Nb Nb P P Zr Zr Zr Zr Zr Zr Zr Zr Zr Zr", "substrate_atoms": 16, "positions_from_the_learned_potential_A": [[-0.0, 5.78, 6.55], [0.0, 2.27, 7.24], [1.67, 4.18, 7.51], [1.67, 1.04, 8.6], [0.0, 4.62, 9.5], [0.0, 1.45, 10.4], [1.67, 3.29, 10.88], [1.67, 0.03, 11.69], [-0.0, 3.67, 12.75], [0.0, 0.47, 13.55], [1.67, 2.29, 14.09], [-0.0, 5.04, 14.88], [0.0, 2.74, 15.95], [1.67, 5.49, 16.73], [1.67, 1.39, 17.33], [-0.0, 4.12, 18.05], [0.0, 5.29, 29.45], [1.66, 2.68, 28.97], [0.01, 0.59, 27.23], [-0.01, 3.87, 26.69], [1.66, 1.97, 24.77], [1.66, 5.2, 24.31], [-0.01, 3.33, 22.38], [1.66, 0.62, 21.91], [1.66, 4.68, 20.0], [0.0, 1.81, 19.31]], "relaxed_positions_A": [[-0.0, 5.78, 6.55], [0.0, 2.27, 7.24], [1.67, 4.18, 7.51], [1.67, 1.04, 8.6], [0.0, 4.62, 9.5], [0.0, 1.45, 10.4], [1.67, 3.29, 10.88], [1.67, 0.03, 11.69], [0.0, 3.67, 12.75], [0.0, 0.46, 13.57], [1.67, 2.29, 14.09], [-0.0, 5.03, 14.89], [-0.0, 2.73, 15.96], [1.67, 5.48, 16.75], [1.67, 1.37, 17.31], [-0.0, 4.1, 18.08], [0.01, 5.27, 29.47], [1.66, 2.67, 28.99], [0.02, 0.58, 27.25], [-0.0, 3.86, 26.71], [1.67, 1.96, 24.79], [1.67, 5.19, 24.33], [0.0, 3.34, 22.41], [1.66, 0.65, 21.92], [1.67, 4.7, 20.03], [-0.0, 1.75, 19.31]], "largest_force_eV_per_A": 0.02}, "run_times": ["structure search with the learned potential PET-MAD and D3 (26 atoms): 98 s on 16 vCPUs (AMD EPYC).", "r²SCAN+rVV10 relaxation of a slab in our DFT code, 5 runs (10 to 26 atoms): 25 to 50 s each on 16 vCPUs (AMD EPYC, Intel Xeon).", "r²SCAN+rVV10 single point of a slab in our DFT code, 5 runs (10 to 26 atoms): 10 to 87 s each on 16 vCPUs (AMD EPYC, Intel Xeon)."]}